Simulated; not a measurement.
{"material": "amorphous Al₀.₉B₀.₁O₁.₅ on Si", "family": "amorphous insulators on silicon, germanium and other cubic channels", "design": {"channel": "Si", "host": "Al", "guest": "B", "share": 0.1, "nitrogen": 0}, "what": "one cell of amorphous Al₀.₉B₀.₁O₁.₅", "formula": "Al45B5O75", "method": "Quenched from the melt with the learned potential PET-MAD, which also gave the vibrations, and relaxed with its cell in r²SCAN (our DFT code). The gap with vibrations is from one snapshot, so its difference from the gap at rest is noisy. A gap is at Γ. It passes over one filled level for every 20 anions, and up to as many empty ones that are spread over fewer than ten atoms. Our DFT code is version 0.2.0, and VASP is version 6.6.1, in our patched build r10. PET-MAD gives forces in two ways, as the gradient of its energy and by a quicker direct prediction, which needn't agree with it. This cell was quenched with the gradient, and the glasses in the method's own check against measurements with the direct forces. The optical permittivity is from r²SCAN in VASP.", "check_against_measurements": {"summary": "This method failed its check, against internal photoemission from one group on 12 channels and photoemission from seven groups on silicon. Between channels, a change in the insulator's conduction edge over the channel's valence edge was 0.68 eV off (root mean square), where 0.5 was allowed and predicting no change gives 0.70. A change of insulator was 0.69 eV off for electrons, against 0.64, and 0.87 for holes, against 0.92. Without silica, both were about twice as far off as predicting no change. Against internal photoemission, the conduction edges of insulators other than silica lay 0.5 eV too low on silicon, on average, and 0.5 eV too high on germanium. Barriers for holes were 0.7 eV too high on average, and Al₂O₃'s and HfO₂'s on silicon 0.9 to 2.3 eV too high. Nine of the alloy channels weren't compared, SiGe among them. The channel's gap, which the barrier for electrons subtracts, is unchecked, as are the density, the permittivity and the bonds.", "properties": {}}, "caveats": ["By our own rule, a cell is partly crystallised if its cations' strongest Bragg peak is over half a perfect crystal's. Glassy ones have 0.15 to 0.4 of it, and some lie between.", "The hybrid's gaps of these glasses can miss those of real films by about 2 eV either way. Silica's is 9.9 eV against a measured 8.9 (Afanas'ev and Stesmans, 2000)."], "quench_ps": 13.8, "partly_crystallised": false, "density_g_cm3": 2.791, "optical_permittivity_zz": 2.569, "gap_ev": {"r2scan": 4.465, "hse06": 5.558, "dielectric_dependent_pbe0": 7.707, "dielectric_dependent_pbe0_with_vibrations": 7.533}, "cations": {"Al": {"anions_around": 4.422, "median_bond_angstrom": 1.799}, "B": {"anions_around": 3.2, "median_bond_angstrom": 1.396}}, "largest_force_left_ev_angstrom": 0.016, "structure_from_learned_potential": {"lattice_angstrom": [[11.388, 0.0, 0.0], [0.0, 11.388, 0.0], [0.0, 0.0, 11.388]], "sites_fractional": [["Al", 0.6437, 0.6471, 0.3583], ["O", 0.1797, 0.7337, 0.6055], ["O", 0.1246, 0.2905, 0.8768], ["O", 0.4767, 0.0879, 0.8316], ["Al", 0.5411, 0.6699, 0.9427], ["O", 0.9504, 0.6812, 0.3576], ["O", 0.4786, 0.4961, 0.6745], ["Al", 0.724, 0.5562, 0.8147], ["O", 0.1615, 0.0568, 0.5278], ["B", 0.5748, 0.239, 0.5985], ["Al", 0.0514, 0.8544, 0.9158], ["O", 0.2778, 0.9018, 0.6874], ["O", 0.2038, 0.6377, 0.3665], ["Al", 0.3348, 0.3916, 0.11], ["O", 0.8135, 0.2493, 0.7245], ["Al", 0.1779, 0.216, 0.0021], ["O", 0.0091, 0.3773, 0.7164], ["O", 0.834, 0.0917, 0.0871], ["O", 0.1029, 0.598, 0.17], ["O", 0.7847, 0.0106, 0.3002], ["O", 0.8303, 0.0274, 0.6018], ["Al", 0.5331, 0.9936, 0.5643], ["O", 0.1662, 0.8634, 0.418], ["B", 0.867, 0.7549, 0.3937], ["O", 0.6065, 0.3292, 0.6718], ["Al", 0.3997, 0.0216, 0.9784], ["O", 0.6023, 0.4617, 0.8376], ["O", 0.0763, 0.512, 0.9344], ["Al", 0.8299, 0.9946, 0.9674], ["O", 0.3308, 0.4386, 0.9627], ["Al", 0.4138, 0.8423, 0.7595], ["Al", 0.7748, 0.3159, 0.8619], ["O", 0.2683, 0.1827, 0.7209], ["Al", 0.4364, 0.8103, 0.2619], ["Al", 0.7573, 0.1042, 0.7017], ["O", 0.9154, 0.4619, 0.2748], ["Al", 0.4952, 0.4106, 0.9513], ["Al", 0.0328, 0.9202, 0.382], ["O", 0.591, 0.1624, 0.2532], ["O", 0.5179, 0.7791, 0.0426], ["Al", 0.5239, 0.6516, 0.6457], ["Al", 0.8875, 0.3512, 0.6211], ["Al", 0.2495, 0.6286, 0.2204], ["O", 0.3836, 0.6586, 0.5674], ["O", 0.8982, 0.2992, 0.9652], ["Al", 0.2081, 0.1931, 0.2427], ["O", 0.8371, 0.4601, 0.8387], ["Al", 0.1599, 0.3198, 0.7148], ["O", 0.1044, 0.2348, 0.3515], ["Al", 0.6078, 0.1131, 0.9075], ["O", 0.7011, 0.669, 0.9149], ["O", 0.8622, 0.5886, 0.0819], ["O", 0.2683, 0.67, 0.9455], ["O", 0.9045, 0.8573, 0.4474], ["B", 0.712, 0.5498, 0.5774], ["O", 0.0251, 0.9506, 0.2275], ["Al", 0.9146, 0.0683, 0.2375], ["O", 0.1493, 0.2816, 0.5637], ["Al", 0.8418, 0.2454, 0.1001], ["O", 0.529, 0.5435, 0.0369], ["O", 0.3192, 0.7542, 0.1723], ["O", 0.477, 0.3238, 0.0838], ["Al", 0.9733, 0.3335, 0.3439], ["O", 0.6739, 0.5641, 0.2318], ["Al", 0.8128, 0.7222, 0.0078], ["O", 0.3517, 0.5156, 0.1968], ["Al", 0.2045, 0.3479, 0.4334], ["Al", 0.2615, 0.7412, 0.471], ["O", 0.1272, 0.1173, 0.108], ["O", 0.7315, 0.3508, 0.143], ["O", 0.5571, 0.0271, 0.0244], ["O", 0.7503, 0.7484, 0.3776], ["O", 0.3703, 0.8897, 0.8979], ["O", 0.3738, 0.8465, 0.3984], ["O", 0.1113, 0.8149, 0.7841], ["O", 0.9299, 0.2783, 0.4908], ["O", 0.5601, 0.907, 0.2328], ["O", 0.5278, 0.4054, 0.2927], ["O", 0.3152, 0.1584, 0.9586], ["O", 0.6387, 0.9856, 0.454], ["O", 0.7351, 0.0478, 0.8489], ["B", 0.181, 0.813, 0.6913], ["Al", 0.0552, 0.1668, 0.4877], ["O", 0.9181, 0.2289, 0.2338], ["Al", 0.4372, 0.3426, 0.404], ["Al", 0.2693, 0.054, 0.6341], ["Al", 0.9947, 0.3909, 0.8733], ["O", 0.0896, 0.4422, 0.3917], ["O", 0.2117, 0.3074, 0.1273], ["O", 0.5186, 0.2542, 0.4974], ["Al", 0.8108, 0.988, 0.458], ["Al", 0.2322, 0.5334, 0.8883], ["O", 0.4514, 0.3344, 0.813], ["O", 0.687, 0.6188, 0.6784], ["O", 0.9609, 0.9719, 0.9063], ["O", 0.6072, 0.1252, 0.6374], ["O", 0.9635, 0.0611, 0.4101], ["O", 0.9612, 0.7345, 0.9652], ["O", 0.5217, 0.8674, 0.6527], ["O", 0.3147, 0.2793, 0.3318], ["O", 0.6551, 0.2551, 0.9334], ["Al", 0.5123, 0.5442, 0.2006], ["Al", 0.2984, 0.8077, 0.0196], ["O", 0.3316, 0.4249, 0.4924], ["O", 0.6261, 0.5801, 0.4968], ["Al", 0.6311, 0.0279, 0.3049], ["O", 0.149, 0.8628, 0.0346], ["Al", 0.5881, 0.2976, 0.1934], ["O", 0.504, 0.6729, 0.296], ["Al", 0.797, 0.4904, 0.1849], ["Al", 0.6051, 0.8939, 0.0847], ["Al", 0.1723, 0.9733, 0.1491], ["Al", 0.0172, 0.6088, 0.0417], ["O", 0.2415, 0.0461, 0.286], ["O", 0.7984, 0.4714, 0.5752], ["O", 0.7555, 0.8663, 0.0384], ["O", 0.4824, 0.6993, 0.7969], ["O", 0.2386, 0.4679, 0.7339], ["Al", 0.2781, 0.9767, 0.4186], ["O", 0.3293, 0.958, 0.0993], ["Al", 0.0477, 0.5722, 0.3226], ["O", 0.3857, 0.0393, 0.5296], ["Al", 0.3356, 0.5156, 0.6165], ["Al", 0.3772, 0.2024, 0.8242], ["B", 0.5331, 0.4031, 0.7391]]}, "structure_after_r2scan": {"lattice_angstrom": [[11.352, 0.004, -0.16], [0.004, 11.58, 0.201], [-0.16, 0.201, 11.177]], "sites_fractional": [["Al", 0.6381, 0.6543, 0.3554], ["O", 0.1939, 0.7345, 0.6149], ["O", 0.1279, 0.2897, 0.8724], ["O", 0.4811, 0.0924, 0.8373], ["Al", 0.5469, 0.6761, 0.9432], ["O", 0.9469, 0.6805, 0.3581], ["O", 0.4769, 0.4858, 0.6764], ["Al", 0.722, 0.5506, 0.8227], ["O", 0.1664, 0.0586, 0.5264], ["B", 0.584, 0.2463, 0.6158], ["Al", 0.0504, 0.8582, 0.907], ["O", 0.2863, 0.906, 0.6858], ["O", 0.1983, 0.64, 0.3711], ["Al", 0.3267, 0.3937, 0.1157], ["O", 0.8238, 0.2406, 0.7176], ["Al", 0.1785, 0.2109, 0.0], ["O", 0.0087, 0.3794, 0.7081], ["O", 0.8344, 0.0894, 0.0834], ["O", 0.0982, 0.5944, 0.1688], ["O", 0.7831, 0.0121, 0.2969], ["O", 0.8402, 0.0211, 0.6034], ["Al", 0.5405, 0.0081, 0.5694], ["O", 0.1664, 0.8653, 0.426], ["B", 0.8662, 0.7543, 0.3953], ["O", 0.6149, 0.3239, 0.7047], ["Al", 0.4067, 0.0127, 0.9904], ["O", 0.5959, 0.4639, 0.8532], ["O", 0.0692, 0.5096, 0.927], ["Al", 0.8354, 0.9921, 0.9689], ["O", 0.319, 0.4511, 0.9662], ["Al", 0.4222, 0.8475, 0.7623], ["Al", 0.7752, 0.3079, 0.8489], ["O", 0.2737, 0.1838, 0.7223], ["Al", 0.4259, 0.8219, 0.2442], ["Al", 0.7699, 0.0969, 0.7022], ["O", 0.908, 0.464, 0.2778], ["Al", 0.4779, 0.4273, 0.9573], ["Al", 0.0331, 0.9205, 0.3829], ["O", 0.5868, 0.1666, 0.2555], ["O", 0.534, 0.7798, 0.0455], ["Al", 0.5238, 0.6349, 0.6439], ["Al", 0.8879, 0.3473, 0.611], ["Al", 0.2445, 0.6231, 0.2261], ["O", 0.3869, 0.6514, 0.5603], ["O", 0.902, 0.2963, 0.9599], ["Al", 0.2079, 0.1903, 0.2427], ["O", 0.8325, 0.4518, 0.8285], ["Al", 0.1593, 0.3204, 0.7117], ["O", 0.1027, 0.2334, 0.346], ["Al", 0.6158, 0.1077, 0.912], ["O", 0.7037, 0.6686, 0.9123], ["O", 0.8611, 0.587, 0.0767], ["O", 0.2476, 0.6771, 0.927], ["O", 0.906, 0.8556, 0.446], ["B", 0.7077, 0.5417, 0.5738], ["O", 0.0244, 0.951, 0.2255], ["Al", 0.9134, 0.072, 0.2334], ["O", 0.1477, 0.2779, 0.5617], ["Al", 0.8213, 0.2439, 0.0853], ["O", 0.5165, 0.5542, 0.0394], ["O", 0.314, 0.7396, 0.1604], ["O", 0.47, 0.332, 0.0864], ["Al", 0.97, 0.3309, 0.3336], ["O", 0.6702, 0.5704, 0.2315], ["Al", 0.8173, 0.7233, 0.0047], ["O", 0.345, 0.511, 0.2061], ["Al", 0.2034, 0.3436, 0.4292], ["Al", 0.2634, 0.7414, 0.4711], ["O", 0.1264, 0.1142, 0.1065], ["O", 0.7239, 0.3576, 0.1417], ["O", 0.5657, 0.0206, 0.0309], ["O", 0.7481, 0.7479, 0.3846], ["O", 0.3748, 0.8871, 0.9043], ["O", 0.3706, 0.847, 0.3903], ["O", 0.1059, 0.8385, 0.7694], ["O", 0.9288, 0.2741, 0.483], ["O", 0.5653, 0.9056, 0.2381], ["O", 0.528, 0.4082, 0.2967], ["O", 0.3164, 0.1467, 0.9676], ["O", 0.6424, 0.9928, 0.4577], ["O", 0.7363, 0.0405, 0.8481], ["B", 0.1869, 0.8216, 0.6893], ["Al", 0.0551, 0.1641, 0.4853], ["O", 0.9091, 0.2311, 0.2241], ["Al", 0.4365, 0.3464, 0.4079], ["Al", 0.2773, 0.0597, 0.6344], ["Al", 0.9929, 0.3874, 0.8674], ["O", 0.0911, 0.438, 0.3815], ["O", 0.2096, 0.3025, 0.1233], ["O", 0.522, 0.275, 0.5175], ["Al", 0.8131, 0.986, 0.4577], ["Al", 0.2209, 0.5388, 0.8783], ["O", 0.4464, 0.3357, 0.828], ["O", 0.6856, 0.6043, 0.6786], ["O", 0.9612, 0.9747, 0.8999], ["O", 0.6199, 0.132, 0.64], ["O", 0.9653, 0.0593, 0.4066], ["O", 0.9651, 0.7348, 0.9592], ["O", 0.5327, 0.8953, 0.6723], ["O", 0.3161, 0.2769, 0.334], ["O", 0.6819, 0.2381, 0.9497], ["Al", 0.5054, 0.5503, 0.2037], ["Al", 0.2886, 0.8004, 0.0114], ["O", 0.3274, 0.4236, 0.4894], ["O", 0.618, 0.5789, 0.4944], ["Al", 0.6293, 0.0305, 0.3036], ["O", 0.1519, 0.8745, 0.0275], ["Al", 0.5847, 0.3037, 0.1977], ["O", 0.4975, 0.68, 0.2896], ["Al", 0.7889, 0.4929, 0.1833], ["Al", 0.6199, 0.8894, 0.0939], ["Al", 0.1722, 0.9725, 0.151], ["Al", 0.0153, 0.6039, 0.0344], ["O", 0.2433, 0.0462, 0.2859], ["O", 0.791, 0.4623, 0.5648], ["O", 0.7669, 0.8629, 0.0422], ["O", 0.4849, 0.6999, 0.7914], ["O", 0.2349, 0.4688, 0.7285], ["Al", 0.2814, 0.9747, 0.4215], ["O", 0.3427, 0.9425, 0.1188], ["Al", 0.0379, 0.5694, 0.3215], ["O", 0.3911, 0.0452, 0.5265], ["Al", 0.3328, 0.5126, 0.6116], ["Al", 0.3787, 0.2011, 0.8343], ["B", 0.5316, 0.4003, 0.7553]]}, "run_times": ["r²SCAN and HSE06 on the channel's crystal in our DFT code (8 atoms): 26 s on 16 vCPUs (Intel Xeon).", "melt and quench of the insulator on the channel with PET-MAD, 10 runs (239 atoms): 519 to 1,408 s each on 16 vCPUs (AMD EPYC, Intel Xeon).", "r²SCAN relaxation of the stack in our DFT code, 10 runs (239 atoms): 69 to 215 s each on 16 vCPUs (AMD EPYC, Intel Xeon).", "melt, quench and vibrations of the glass with PET-MAD, on its energy's gradient, 6 runs (125 atoms): 2,302 to 2,763 s each on 4 vCPUs (Intel Xeon).", "r²SCAN relaxation of the glass in our DFT code, 6 runs (125 atoms): 139 to 656 s each on 16 vCPUs (AMD EPYC).", "levels of the glass in our DFT code, once with HSE06 and twice with dielectric-dependent PBE0, 6 runs (125 atoms): 129 to 188 s each on 16 vCPUs (AMD EPYC)."]}